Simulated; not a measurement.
{"formula": "Cd4SeS3", "space_group": "Pmn2_1", "property": "band gap", "method": {"name": "HSE06, without phonons or spin–orbit coupling, but for the values that name the coupling", "program": "dft", "known_error": "In our tests on 150 semiconductors to which it gave 1 to 4 eV, HSE06 missed the measured gap by 0.3 eV on average, and was up to about 1 eV too narrow in ionic ones."}, "structure": {"cell": {"a": 8.371, "b": 7.25, "c": 6.812}, "sites": [["Cd", "2a", 0, 0.163, 0], ["Cd", "2a", 0, 0.8217, 0.4838], ["Cd", "4b", 0.2439, 0.6624, 0.9828], ["Se", "2a", 0, 0.1649, 0.6116], ["S", "2a", 0, 0.8295, 0.1113], ["S", "4b", 0.2491, 0.3342, 0.1104]], "relaxed_in": "r²SCAN+rVV10", "starting_structure": "a calculated one from the Alexandria database"}, "values": {"band_gap_eV": 2.04, "gap_type": "direct", "valence_top_at": "Γ", "conduction_bottom_at": "Γ", "least_direct_gap_eV": 2.04, "band_gap_with_spin_orbit_eV": 2.0}, "ground_state": {"method": "r²SCAN+rVV10", "program": "dft", "energy_above_hull_meV_per_atom": 2, "band_gap_eV": 1.46, "magnetic_order": "none"}, "notes_on_the_results": {"notes": ["The gap with spin–orbit coupling is HSE06's, less the 0.04 eV that the coupling takes from the gap in r²SCAN on this structure."]}, "run_times": {"this_property": ["HSE06 single point (16 atoms, 32 k-points): 41 s on 16 vCPUs (AMD EPYC).", "r²SCAN single point, 2 runs (16 atoms): 15 s (24 k-points) and 40 s (96 k-points) on 4 vCPUs (AMD EPYC).", "r²SCAN single point with band energies (16 atoms, 24 k-points, bands at 72 k-points): 18 s on 16 vCPUs (AMD EPYC).", "r²SCAN single point with band energies (16 atoms, 24 k-points, bands at 5 k-points): 21 s on 4 vCPUs (AMD EPYC).", "r²SCAN+SOC single point with band energies (16 atoms, 24 k-points, with a search for the band edges over many further k-points): 83 s on 16 vCPUs (AMD EPYC).", "Together these used 43 vCPU-minutes.", "Of these, the runs added for a study of the band edges with spin–orbit coupling (methods run: r²SCAN, r²SCAN+SOC) used 32 vCPU-minutes.", "A calculation may also rest on runs that weren't added for it."]}}